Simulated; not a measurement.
{"formula": "La3Pd3Zn8", "space_group": "Immm", "property": "relaxed structure and formation energy", "method": {"name": "r²SCAN", "program": "dft", "known_error": "On alloys and other crystals with few anions or none in our tests, it missed measured formation enthalpies by 0.05 eV per atom and volumes by 1.5% on average. Its competing phases and elements may have used any of our builds. Put on one zero, their energies agreed within 0.13 meV per atom in nine of ten, but about one magnetic run in fifty ended in another state."}, "notes": ["A learned potential took the relaxation's first steps, and DFT finished it. No distortion of lower symmetry was looked for, except any that an order of spins or orbitals brings, so the crystal may be unstable against one.", "The hull is built from a list of measured and predicted phases of these elements, in the same method. Most of those were relaxed by a learned potential and then loosely by DFT, which in a few left the potential's cell as it was.", "In our tests the cohesive energies of 22 transition metals missed by 0.4 eV per atom on average, and a compound carries its elements' errors in proportion.", "The states at the Fermi level are averaged over about 0.1 eV.", "A label such as La1 counts that element's sites, in the structure's order.", "The formation energy is relative to double hcp La, fcc Pd (ferromagnetic in r²SCAN, unlike the real metal; the moments lower that metal by about 10 meV per Pd atom) and hcp Zn.", "Our list of phases has no other structure of this formula, so none was compared."], "values": {"formation_energy_eV_per_atom": -0.532, "energy_above_hull_meV_per_atom": 34, "cohesive_energy_eV_per_atom": 3.09, "band_gap_eV": 0.0, "states_at_fermi_level_per_eV_per_atom": 0.56, "unenhanced_sommerfeld_coefficient_mJ_per_K2_per_mol_of_atoms": 1.33, "density_g_per_cm3": 7.82, "volume_Å3_per_atom": 19.1, "magnetic_order": "none", "dimensions_of_bonding": 3, "is_polar": false, "nearest_neighbours_Å": {"Pd–Zn": 2.61, "Zn–Zn": 2.62, "La–Zn": 3.06}, "neighbours": {"La1": "12 Zn (4 at 3.06 and 8 at 3.46 Å) and 4 Pd at 3.33 Å", "La2": "10 Zn (4 at 3.11, 4 at 3.18 and 2 at 3.37 Å) and 4 Pd (2 at 3.16 and 2 at 3.18 Å)", "Pd1": "4 Zn at 2.65 Å, 4 Pd at 3.09 Å and 4 La at 3.16 Å [distorted cuboctahedron]", "Pd2": "6 Zn (2 at 2.61 and 4 at 2.70 Å), 2 Pd at 3.09 Å and 4 La (2 at 3.18 and 2 at 3.33 Å)", "Zn1": "3 Zn (2 at 2.62 and 1 at 2.70 Å), 3 Pd (1 at 2.65 and 2 at 2.70 Å) and 3 La (1 at 3.06 and 2 at 3.11 Å)", "Zn2": "1 Pd at 2.61 Å, 4 Zn (2 at 2.62 and 2 at 2.70 Å) and 5 La (2 at 3.18, 1 at 3.37 and 2 at 3.46 Å)"}, "lowest_mixture_of_other_formulas": [{"formula": "LaPdZn2", "space_group": "Cmcm", "share_of_atoms": 0.476, "formation_energy_eV_per_atom": -0.618, "structure_is_by_analogy": true}, {"formula": "LaPd2Zn3", "space_group": "P6/mmm", "share_of_atoms": 0.286, "formation_energy_eV_per_atom": -0.64, "structure_is_by_analogy": true}, {"formula": "LaZn4", "space_group": "Cmcm", "share_of_atoms": 0.238, "formation_energy_eV_per_atom": -0.372, "structure_is_from": "the Materials Project"}], "energy_above_that_mixture_meV_per_atom": 34}, "structure": {"cell": {"a": 4.35, "b": 9.436, "c": 13.033}, "sites": [["La", "2a", 0, 0, 0], ["La", "4i", 0, 0, 0.3237], ["Pd", "2d", 0.5, 0, 0.5], ["Pd", "4h", 0, 0.2323, 0.5], ["Zn", "8l", 0, 0.2765, 0.1228], ["Zn", "8l", 0, 0.3572, 0.3214]], "relaxed_in": "r²SCAN", "before_relaxation": {"source": "a calculated one from the Alexandria database", "space_group": "Immm", "cell": {"a": 4.363, "b": 9.558, "c": 13.139}, "sites": [["La", "2a", 0, 0, 0], ["La", "4i", 0, 0, 0.3253], ["Pd", "2d", 0.5, 0, 0.5], ["Pd", "4h", 0, 0.231, 0.5], ["Zn", "8l", 0, 0.2759, 0.1232], ["Zn", "8l", 0, 0.36, 0.3213]]}}, "notes_on_the_results": {"notes": ["The relaxed crystal is itself among the listed phases, one from Alexandria.", "No lower state came from starting with parallel or opposed spins."]}, "run_times": {"relaxation_and_ground_state": ["The learned potential PET-MAD, first guess at the structure, which DFT may not use (14 atoms): 17 s on 4 vCPUs (AMD EPYC).", "r²SCAN single point, 4 runs (14 atoms): from 10 s (40 k-points, spin-polarised) to 14 s (135 k-points, light settings) on 4 vCPUs (AMD EPYC), summing to 49 s.", "r²SCAN single point, 9 runs: from 11 s (14 atoms, 324 k-points) to 29 s (28 atoms, 72 k-points, spin-polarised, light settings) on 16 vCPUs (AMD EPYC), summing to 2.6 min.", "r²SCAN relaxation (14 atoms, 135 k-points, 6 steps): 16 s on 16 vCPUs (AMD EPYC).", "r²SCAN single point with band energies (14 atoms, 189 k-points, bands at 135 k-points): 20 s on 16 vCPUs (AMD EPYC).", "Together these used 56 vCPU-minutes."]}}